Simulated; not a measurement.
{"formula": "PdTe0.25Sb0.75", "space_group": "P6_3/mmc", "property": "random alloy", "of": {"alloy": "PdTe1-xSbx", "x": 0.75}, "method": {"name": "r²SCAN on a special quasirandom cell of 64 atoms, at 0 K and without the entropy of mixing", "program": "The DFT code, and icet 4.0 for the arrangement", "known_error": "We have no test on such alloys, and in our tests on eight alloys of two metals, the mixing energy missed the measured or fitted one by 17 meV per atom on average, and by 48 in Cu–Au."}, "notes": ["Neither end member was found to have moments, and the cell was calculated without spin.", "The distances are means over each shared site's 6 nearest atoms.", "The formation energy is relative to fcc Pd (ferromagnetic in r²SCAN, unlike the real metal; the moments lower that metal by about 10 meV per Pd atom), rhombohedral Sb and trigonal Te."], "values": {"mixing_energy_meV_per_atom": 3.4, "interaction_parameter_eV_per_shared_site": 0.036, "formation_energy_eV_per_atom": -0.406, "density_g_per_cm3": 9.1, "volume_Å3_per_atom": 20.95, "volume_above_vegards_law_percent": 0.2, "mean_nearest_neighbour_distances_Å": {"Pd–Te": 2.81, "Pd–Sb": 2.76}}, "structure": {"cell": {"a": 4.135, "c": 5.657}, "sites": [["Pd", "2a", 0, 0, 0], [{"Te": 0.25, "Sb": 0.75}, "2c", "1/3", "2/3", 0.25]], "relaxed_in": "r²SCAN", "starting_structure": "one between the relaxed PdTe and PdSb, both begun in the structure of PdTe, which is a measured one from the Crystallography Open Database"}, "ground_state": {"method": "r²SCAN", "program": "dft", "energy_above_hull_meV_per_atom": 11}, "notes_on_the_results": {"notes": ["Among measured and predicted phases the hull is of PdSb (P6_3/mmc), Pd2SbTe2 (P6_3/mmc) and Pd2Sb (Cmc2_1), and lies 8 meV per atom below the end members in this structure, from which the mixing energy is taken.", "The mixing energy takes the end members on the cell's own k-points, and would be 3.2 meV per atom with them on their usual meshes. In our tests on small cells of metals, the k-points left errors of up to 4 meV per atom in the mixing energy.", "The structure is the supercell's average, in PdTe's symmetry, and the atoms lie up to 0.10 Å from its sites. A learned potential took the relaxation's first steps, and DFT finished it."]}, "run_times": {"this_property": ["r²SCAN single point, 4 runs (4 atoms): from 3 s (486 k-points, light settings) to 6 s (486 k-points, spin-polarised, light settings) on 4 vCPUs, summing to 18 s.", "r²SCAN relaxation, 2 runs (4 atoms, 4 steps): 4 s (567 k-points) and 21 s (3,072 k-points) on 4 vCPUs.", "r²SCAN single point with band energies (4 atoms, 700 k-points, bands at 218 k-points): 25 s on 4 vCPUs (Intel Xeon Platinum 8259CL).", "r²SCAN single point with density of states (4 atoms, 1,960 k-points): 7 s on 4 vCPUs (AMD EPYC 9R45).", "r²SCAN+SOC single point with density of states (4 atoms, 1,960 k-points): 9 s on 16 vCPUs (AMD EPYC).", "The learned potential PET-MAD, first guess at the structure, which DFT may not use (4 atoms): 11 s on 4 vCPUs (Intel Xeon).", "r²SCAN single point, 4 runs (4 atoms): from 8 s (144 k-points, spin-polarised) to 12 s (567 k-points, spin-polarised, light settings) on 4 vCPUs (Intel Xeon), summing to 38 s.", "r²SCAN single point, 3 runs: from 10 s (4 atoms, 1,280 k-points) to 10 min (64 atoms, 80 k-points) on 16 vCPUs, summing to 11 min.", "r²SCAN relaxation (4 atoms, 567 k-points, 5 steps): 12 s on 4 vCPUs (Intel Xeon).", "r²SCAN relaxation, 2 runs (4 steps): 12 s (4 atoms, 3,072 k-points) and 3.3 min (64 atoms, 36 k-points) on 16 vCPUs (Intel Xeon).", "r²SCAN single point with band energies (4 atoms, 700 k-points, bands at 218 k-points): 11 s on 4 vCPUs (Intel Xeon).", "The learned potential PET-MAD, relaxations of the shaken end members, with the choice of their supercell (64 atoms): 37 s on 4 vCPUs (Intel Xeon).", "icet and the learned potential PET-MAD, search for a special quasirandom structure, and its relaxation to start DFT from (64 atoms): 31 s on 4 vCPUs (Intel Xeon).", "Together these used 4.1 vCPU-hours.", "Of these, the runs added for a random alloy's supercell (methods run: r²SCAN, a learned potential) used 4.0 vCPU-hours.", "A calculation may also rest on runs that weren't added for it.", "Its runs, timed or not, include those on its pure end members."]}}